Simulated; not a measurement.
{"formula": "GaBF4", "space_group": "Pnma", "property": "Seebeck coefficient against doping and temperature", "of": {"carriers": "electrons"}, "method": {"name": "Boltzmann equation at a constant relaxation time, on r²SCAN's bands with spin–orbit coupling", "program": "The DFT code and BoltzTraP2 26.3.1", "known_error": "In our only tests with gaps over 1 eV in r²SCAN, on three oxides and TiCoSb, whose gaps reach 2.2 eV, it fell short of all 14 measured coefficients, typically by a third. Our checks add no k-points between the lines that a note describes, so a value can occasionally be off by several times what they show, above all where many bands cross near an edge, as in a supercell."}, "notes": ["Each mass is that of one parabolic band with as many electrons and the same conductivity or Seebeck coefficient.", "The values without an axis are for grains of all orientations side by side.", "While one sign of carrier conducts, the coefficient depends on how the relaxation time changes with energy, and not on its length. The second set of values has scattering in proportion to the density of states, which in doped crystals missed measurements by more, nearly always falling short, and sometimes had the wrong sign.", "The highest power factor is sought among the dopings of 10¹⁷ to 10²¹ per cm³ that give the coefficient the carriers' own sign, and leave the Fermi level within 0.5 eV of the gap.", "Doping only moves the Fermi level in the static crystal's bands, which is crude at 10²¹ per cm³. Phonon drag and polarons are left out, and whether the crystal can be so doped or so heated isn't calculated.", "The remaining notes are on the crystal's structure and ground state.", "The gap of a halide in r²SCAN is typically 25 to 35% too narrow, by our tests."], "structure": {"cell": {"a": 8.698, "b": 5.434, "c": 7.098}, "sites": [["Ga", "4c", 0.1929, 0.25, 0.1842], ["B", "4c", 0.076, 0.25, 0.6778], ["F", "4c", 0.1923, 0.25, 0.5396], ["F", "4c", 0.4312, 0.25, 0.9039], ["F", "8d", 0.0943, 0.0388, 0.791]], "relaxed_in": "r²SCAN", "starting_structure": "a calculated one from the Alexandria database"}, "values": {"net_doping_per_cm3": [1e+18, 1e+19, 1e+20, 1e+21], "seebeck_coefficient_microvolt_per_K": {"300 K": [-541, -344, -161, -51], "600 K": [-635, -437, -245, -97], "900 K": [-694, -496, -301, -130]}, "seebeck_coefficient_with_scattering_by_density_of_states_microvolt_per_K": {"300 K": [-494, -298, -121, -10], "600 K": [-579, -382, -190, -36], "900 K": [-628, -430, -235, -63]}, "seebeck_coefficient_by_axis_microvolt_per_K": {"a": {"300 K": [-541, -344, -162, -54], "600 K": [-638, -440, -248, -103], "900 K": [-699, -501, -307, -138]}, "b": {"300 K": [-542, -346, -161, -53], "600 K": [-636, -438, -246, -98], "900 K": [-694, -496, -301, -129]}, "c": {"300 K": [-539, -342, -159, -46], "600 K": [-631, -433, -241, -89], "900 K": [-687, -489, -294, -123]}}, "conductivity_over_relaxation_time_1e18_per_ohm_m_s": {"300 K": [0.03, 0.3, 3.0, 26], "600 K": [0.029, 0.29, 2.8, 25], "900 K": [0.026, 0.26, 2.6, 23]}, "conductivity_over_relaxation_time_by_axis_1e18_per_ohm_m_s": {"a": {"300 K": [0.027, 0.27, 2.7, 24], "600 K": [0.026, 0.26, 2.6, 24], "900 K": [0.024, 0.24, 2.4, 22]}, "b": {"300 K": [0.034, 0.34, 3.4, 30], "600 K": [0.033, 0.33, 3.2, 29], "900 K": [0.03, 0.3, 3.0, 26]}, "c": {"300 K": [0.03, 0.3, 2.9, 24], "600 K": [0.028, 0.28, 2.7, 23], "900 K": [0.025, 0.25, 2.4, 21]}}, "fermi_level_above_the_conduction_band_bottom_eV": {"300 K": [-0.1, -0.04, 0.04, 0.23], "600 K": [-0.25, -0.13, 0.0, 0.21], "900 K": [-0.43, -0.25, -0.07, 0.18]}, "conductivity_mass_in_electron_masses": {"300 K": [0.93, 0.93, 0.94, 1.1], "600 K": [0.98, 0.98, 0.99, 1.1], "900 K": [1.1, 1.1, 1.1, 1.2]}, "seebeck_mass_in_electron_masses": {"300 K": [1.4, 1.4, 1.5, 1.7], "600 K": [1.5, 1.5, 1.5, 1.7], "900 K": [1.6, 1.6, 1.6, 1.7]}, "highest_power_factor_over_relaxation_time_1e10_W_per_m_K2_s": {"300 K": 7.9, "600 K": 24, "900 K": 39}, "doping_at_that_power_factor_per_cm3": {"300 K": 2e+20, "600 K": 9e+20, "900 K": 8e+20}, "seebeck_coefficient_at_that_power_factor_microvolt_per_K": {"300 K": -132, "600 K": -104, "900 K": -145}, "gap_of_these_bands_eV": 5.35}, "ground_state": {"method": "r²SCAN", "program": "dft", "energy_above_hull_meV_per_atom": 11, "magnetic_order": "none"}, "notes_on_the_results": {"notes": ["The bands have a gap of 5.35 eV, against a gap of 5.36 eV without spin–orbit coupling.", "Within 0.3 eV of their bottom, the conduction bands have minima at the zone-boundary point k = (0, 0.5, 0.5) (one valley, shared by 2 bands) and at a point near k = (0, 0, 0.23) (2 valleys, 0.25 eV higher). Here k is in the reciprocal axes of the conventional cell. Valleys with a barrier of under 15 meV between them count as one. Where two bands cross, the interpolation can make the crossing look like a valley.", "The sums count the calculated bands' states within 1.2 eV of the band edges, with BoltzTraP2's limit on the Fermi function's argument (fd._FD_XMAX) set to 60. For the second set, our script finds the mean squared velocity at each energy in bins of 0.005 meV, on up to eight randomly shifted k-meshes.", "BoltzTraP2 interpolated the bands from 350 k-points that symmetry leaves distinct, and misses further points near the edges by about 1 meV. The crystal's lattice planes lie up to 8.7 Å apart, so each k-point near a band edge was put on a line of 12 across the zone, at right angles to those planes. As a check, the sums were repeated with lines of half as many, and with a Fourier series that is smoother from one line to the next, each time with other random shifts. That changes the given tables of Seebeck coefficients and conductivities by 3% or less, with a coefficient's size taken as at least 86 μV/K and at most 500."]}, "run_times": {"this_property": ["r²SCAN+SOC single point with band energies, 2 runs (24 atoms, 36 k-points): 21 s (bands at 30 k-points) and 70 s (bands at 143 k-points) on 16 vCPUs.", "r²SCAN+SOC single point with band energies (24 atoms, 36 k-points, bands at 211 k-points): 3.6 min on 16 vCPUs (Intel Xeon).", "BoltzTraP2, band interpolation and Boltzmann transport, 3 runs (24 atoms, 10 bands): from 18 s to 20 s (both of those: 350 irreducible k-points) on 4 vCPUs (AMD EPYC), summing to 56 s.", "BoltzTraP2, band interpolation and search for valleys (24 atoms, 10 bands, 145 irreducible k-points): 2 s on 4 vCPUs (AMD EPYC).", "Together these used 87 vCPU-minutes."]}}